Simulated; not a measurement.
{"formula": "Ba2SrSnS4", "space_group": "Imma", "property": "refractive index and optical absorption", "method": {"name": "r²SCAN+rVV10 by independent particles, moved to HSE06's gap, without excitons, local fields, phonons or spin–orbit coupling", "program": "dft", "known_error": "In our tests on 54 crystals with direct gaps over 1.2 eV, it missed the refractive index measured below the gap by 3% on average, while Abbe numbers were about a quarter too high, and absorption near the edge was often only half the measured."}, "notes": ["The onsets share the error of HSE06's gap. In our tests on 150 semiconductors to which it gave 1 to 4 eV, HSE06 missed the measured gap by 0.3 eV on average, and was up to about 1 eV too narrow in ionic ones.", "Coordinates of k are in the reciprocal axes of the conventional cell.", "The remaining notes are on the crystal's structure and ground state.", "The gap in r²SCAN+rVV10 is typically 20 to 30% too narrow, by our tests."], "values": {"refractive_index_at_long_wavelengths": 2.43, "electronic_permittivity": 5.9, "refractive_index_at_589_nm": 2.62, "refractive_index_at_589_nm_by_polarisation": {"along a": 2.61, "along b": 2.64, "along c": 2.61}, "birefringence_at_long_wavelengths": 0.028, "birefringence_at_589_nm": 0.033, "abbe_number": null, "onset_of_direct_absorption_at_1_per_μm_eV": 2.78, "onset_above_band_gap_eV": 0.44, "onset_of_direct_absorption_at_10_per_μm_eV": 3.37, "direct_absorption_at_589_nm_per_μm": 0, "efficiency_of_an_ideal_solar_cell_0.5_μm_thick_by_direct_absorption_percent": 6.4}, "structure": {"cell": {"a": 8.696, "b": 8.728, "c": 12.313}, "sites": [["Ba", "4a", 0, 0, 0], ["Ba", "4c", 0.25, 0.25, 0.25], ["Sr", "4d", 0.25, 0.25, 0.75], ["Sn", "4b", 0, 0, 0.5], ["S", "8h", 0, 0.0099, 0.7441], ["S", "8i", 0.2388, 0.25, 0.505]], "relaxed_in": "r²SCAN+rVV10", "starting_structure": "a calculated one from the Alexandria database"}, "ground_state": {"method": "r²SCAN+rVV10", "program": "dft", "energy_above_hull_meV_per_atom": 79, "magnetic_order": "none"}, "notes_on_the_results": {"notes": ["Every transition is moved up by 0.42 eV, which makes the least direct gap 2.64 eV, as in HSE06. The band gap in HSE06 is 2.34 eV, and without phonons nothing is absorbed between the two.", "The transition across r²SCAN+rVV10's least direct gap, at the zone-boundary point k = (0.5, 0, 0.5), is weak: its Kane energy 2|p|²/m is 0.73 eV, as a mean over polarisations (2.0 along a, 0.00 along b and 0.16 along c). That is summed over the 2 transitions within about 0.03 eV of the lowest. The first transition at that point whose mean Kane energy is 1 eV or more lies 1.08 eV higher.", "Some polarisation reaches 1 per μm at 2.68 eV, and at 3.02 eV all of them do, a spread of 0.33 eV. By axis, it is first reached at 2.68 eV along a, 2.92 eV along b and 3.02 eV along c.", "Up to 10 eV, the mean ε₂, smoothed by 0.1 eV, has peaks of 10 at 4.6 eV and 5.3 at 7.7 eV.", "The mean index rises by 0.1860 from 656 to 486 nm, for an Abbe number of 8.7, which doesn't count, since the crystal absorbs at or near those wavelengths.", "Sunlight (AM1.5G) offers 8.4 mA/cm² above the band gap of 2.34 eV, of which a film 500 nm thick on a mirror, with no reflection at its front, absorbs 3.5 by direct transitions. With only the radiative loss of a perfect absorber with that gap, a film's efficiency would be 6.4%. With so indirect a gap a real film also absorbs with a phonon's help, as silicon does, and could be far more efficient."]}, "run_times": {"this_property": ["HSE06 single point with band energies (16 atoms, 3×3×3 k-mesh, bands at 7 k-points): 26 s on 16 vCPUs (AMD EPYC).", "r²SCAN+rVV10 single point with independent-particle optics (16 atoms, 48 k-points, 181 bands, k·p interpolation between the k-points): 1.8 min on 4 vCPUs (AMD EPYC).", "r²SCAN+rVV10 single point with independent-particle optics (16 atoms, 48 k-points, 1 k-point for the optics, 60 empty bands): 47 s on 4 vCPUs (AMD EPYC).", "Together these used 17 vCPU-minutes."]}}